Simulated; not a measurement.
{"formula": "SrS", "space_group": "Fm-3m", "property": "point defect", "of": {"defect": "O on S's site"}, "method": {"name": "r²SCAN+rVV10 supercell at one k-point, searched from several starting structures in PBEsol, corrected for its size, and set against HSE06's band edges", "program": "VASP 6.6.1, with our DFT code for the band edges and the permittivity, and pydefect 0.10.1 for the correction", "known_error": "This sort of defect wasn't checked systematically, but donors' levels deeper than 0.1 eV were 0.4 eV from measured ones on average, and anion vacancies' 0.6 eV, and localised holes were up to 0.8 eV too deep; formation energies were 0.5 eV off for Schottky and Frenkel pairs, nearly all in halides, and a like calculation of neutral oxygen vacancies was 0.8 eV off."}, "notes": ["Charges from +2 to −2 were calculated, in a supercell of 54 atoms whose images lie 12.8 Å apart. There, at one mean-value k-point, away from Γ, VASP relaxed 18 defect structures with PBEsol, and then, with r²SCAN+rVV10, the best at each charge that the defect held. A relaxation stops, often at its first step in the second functional, once it is predicted to gain under 4 meV more in the first or 8 meV in the second, and that gain is counted. One that runs out of steps may have up to 50 meV left. The size correction (after Kumagai and Oba) uses a static permittivity of 10.2.", "O₂ is taken as no richer than at 1000 K and 1 bar, and all else is at 0 K.", "An electron that might trap itself beside it wasn't sought. Only the nearest neighbours are listed, so longer bonds may be left out. HSE06 often makes so wide a gap too narrow, by a few tenths of an eV or, in the widest, by over 2 eV, so levels may lie further from one edge or both than is given, and one just inside the true gap may be missed. The edges' error also passes into the formation energies of charged states, and of those with a shallow or localised carrier.", "The remaining notes are on the crystal's structure and ground state.", "The gap in r²SCAN+rVV10 is typically 20 to 30% too narrow, by our tests."], "values": {"host_band_gap_eV": 3.45, "stable_charges": [1, 0], "transition_levels": [{"charges": "+1/0", "above_valence_band_eV": 0.19, "below_conduction_band_eV": 3.26, "kind": "hole localised at the defect"}], "formation_energy_with_fermi_level_at_valence_band_top_eV": {"+2": 0.95, "+1": 0.79, "0": 0.98}, "formation_energy_with_fermi_level_in_mid_gap_eV": 0.98, "growth_for_these_energies": {"favours_the_defect": "most", "chemical_potentials_from_elements_at_0_K_eV": {"O": -6.08, "S": -4.98}, "in_equilibrium_with": ["solid SrO from the Materials Project"]}, "unpaired_electrons": {"+1": 1, "0": 0}, "capture_of_a_carrier": {"charge_before": 1, "captures": "electron", "zero_phonon_line_eV": 3.26, "relaxation_energy_eV": 0.86, "mean_phonon_energy_meV": 20, "huang_rhys_factor": 42.5, "classical_barrier_to_nonradiative_capture_eV": 1.68, "emission_peak_if_radiative_eV": 2.4, "emission_width_at_300_K_eV": 0.51}}, "structure": {"cell": {"a": 6.016}, "sites": [["Sr", "4a", 0, 0, 0], ["S", "4b", 0.5, 0.5, 0.5]], "relaxed_in": "r²SCAN+rVV10", "starting_structure": "a measured one from the Crystallography Open Database"}, "ground_state": {"method": "r²SCAN+rVV10", "program": "our DFT code", "energy_above_hull_meV_per_atom": 0, "magnetic_order": "none"}, "notes_on_the_results": {"notes": ["Aligned by the mean electrostatic potential, HSE06's valence-band top lies 0.40 eV below r²SCAN+rVV10's, and its conduction-band bottom 0.22 eV above r²SCAN+rVV10's, whose gap is 2.82 eV with the supercell's settings. Unless it is said below, a deep level stays put while those edges move, so its depth changes by that edge's shift.", "At the level (+1/0) the hole is localised on a single O (one with 6 Sr neighbours). Its energy is taken from the orbital that it empties, in the distorted cell with that orbital filled, since r²SCAN would spread it out, and moves with the valence-band top from r²SCAN to HSE06.", "At a charge of 0, it has 6 Sr at 2.59 to 3.15 Å, where S had 6 Sr at 3.01 Å, and lies 0.3 Å off the site. At a charge of +1 the defect has the localised hole. 90% of its orbital is on one O. The O's 6 bonds to Sr, of 2.59 to 3.15 Å, change by between −0.16 and +0.51 Å. The O moves 0.36 Å relative to those neighbours.", "At a charge of +2 it or the atoms near it can rearrange, but the best such structure that was found misses being stable by 0.15 eV where it comes nearest: it has 1 S at 1.70 Å and 2 Sr at 2.37 Å, where S had 6 Sr at 3.01 Å (of which 4 Sr are now 3.96 to 5.26 Å away), and lies 2.5 Å off the site.", "At a charge of +1 the defect can capture an electron from the conduction-band bottom, which frees 3.26 eV. The atoms then move, by 4.7 amu^½ Å in mass-weighted distance, and give 0.86 eV to phonons, so the emission peaks at 2.40 eV. Of that relaxation, 0.25 eV is the correction for the cell's size, mostly for the ions' polarisation beyond it. The motion and its forces are only those within the cell. By the forces that set off that motion, the phonons' mean energy is 20 meV, and so the Huang–Rhys factor is 43. That makes the band 0.31 eV wide at half its height in the cold, and 0.51 eV at 300 K. The two states' parabolas cross 1.7 eV up, which is the classical barrier to capture without light. Any error in HSE06's gap passes into these energies. Stiff modes rule the phonons' mean energy, so the Huang–Rhys factor is a lower bound. In our tests in GaN, this method's emission peaks were 0.15 to 0.9 eV too low."]}, "run_times": {"this_property": ["Our DFT code, r²SCAN single point, 2 runs (2 atoms): 4 s (9×9×9 k-mesh) and 6 s (6×6×6 k-mesh) on 4 vCPUs (AMD EPYC).", "Our DFT code, r²SCAN single point with band energies, 3 runs (2 atoms): from 4 s (6×6×6 k-mesh, bands at 46 k-points) to 4 s (7×7×7 k-mesh, bands at 4 k-points) on 4 vCPUs (AMD EPYC), summing to 12 s.", "Our DFT code, HSE06 single point (2 atoms, 6×6×6 k-mesh): 4 s on 16 vCPUs (AMD EPYC).", "Our DFT code, r²SCAN DFPT Γ-point phonons, permittivity and Born charges with their ground state (2 atoms, 6×6×6 k-mesh, further k-points of its own for the field's response): 7 s on 4 vCPUs (AMD EPYC).", "pydefect, finite-size charge corrections, 23 runs: 2 to 4 s each on 4 vCPUs (AMD EPYC), summing to 59 s.", "Its runs, timed or not, include those on the perfect crystal, and any on an element, but not those behind its hull of competing phases."]}}